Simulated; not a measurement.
{"fragment": "CH3CC", "formula": "C3H3", "face": "NiSi₂(111)", "about": "Part of a network of reactions for the thermal atomic layer deposition of NiSi2 on itself. The slab was cut from the crystal at rev-vdW-DF2's lattice (a = 5.437 Å), and is 10.9 Å thick, with its lowest 50% of atoms held and Si outermost. In rev-vdW-DF2 it had the lowest surface energy of 18 endings of 9 low-index faces that aren't polar, each in its smallest cell, at chemical potentials midway between those of the film's equilibria with its two neighbouring solids. In rev-vdW-DF2's tests of this slab with Cl, CO and an adatom, a finer k-mesh than the energies' moved an energy of adsorption by up to 0.02 eV (2.5%), a wider cell (where the site was the same) by 0.009 eV (1.1%), and more held layers by 0.01 eV (1.2%), where the percentages are of those energies' mean size.", "method": "Plane-wave PAW DFT. rev-vdW-DF2 made the structures and vibrations, from starts that learned potentials proposed, and r²SCAN+rVV10, optB88-vdW and RPBE are single points on those structures. optB88-vdW is close kin to rev-vdW-DF2, so their agreement shows little, and RPBE has no dispersion, so it binds large fragments too weakly. A star marks what is adsorbed. Each fragment is alone in its cell on a clean face, where a film that grows is crowded and rough. Energies are electronic, with no zero-point energy unless they say so. The slab is Ni36Si72, with its lowest 54 atoms held, in a cell of 1.15 nm² by 30 Å, with a dipole correction. Its k-mesh is 2×2 shifted for structures and 3×3 shifted for energies, which are extrapolated from a Gaussian smearing of 0.2 eV. Each energy had a search for lower electronic states. rev-vdW-DF2's also tested for a magnet, and the other methods have spin only where it found one. Free molecules and solids were relaxed in rev-vdW-DF2 too, in cells and meshes of their own, and each method has one cutoff for them and the slab. Atoms count as bonded within 1.22 times the sum of their covalent radii plus 0.1 Å, and hollows of different stacking aren't told apart. Wavenumbers are with the slab held still, so by the reduced mass the stretch of a bond to one of its atoms is too low, by up to about half where that atom is much the lighter.", "search": "The learned potential PET-MAD relaxed 112 starts, which were made by docking it at random sites. It then tried 64 changes to the lowest. Another learned potential relaxed 144 more starts. DFT relaxed 5 of the proposed structures.", "known_errors": ["Against 9 binding energies of H, O and small molecules on Ru, Rh and Ir, derived from measurements, the mean absolute error was 0.33 eV (29% of the mean size) in rev-vdW-DF2, 0.49 (43%) in r²SCAN+rVV10, 0.33 (29%) in optB88-vdW and 0.29 (25%) in RPBE. In rev-vdW-DF2, all of them were too strong. RPBE's error is mostly that of NH₃ and two alkanes, which it binds too weakly or not at all. In rev-vdW-DF2, 7 differences between them of over 0.2 eV (0.61 on average) were 25% off, and 100% had the right sign. So rev-vdW-DF2 missed our pass mark (0.2 eV and 25%, with differences under 50% off and 85% right in sign). Trends between faces are barely tested. No measured case had a halogen, a precursor or a large ligand, or was on Mo or a compound.", "A random 75 early fragments were searched again, about three times as hard and from another seed. In rev-vdW-DF2 that found a state over 0.1 eV lower (3% of a mean formation energy) in 6 of them, by at most 0.8 eV. The larger ones among them had had about 50 to 65 starts on PET-MAD, where later ones have 112."], "formation_energy_eV": {"reaction": "3 CH4(g) → CH3CC* + 4.5 H2(g)", "rev-vdW-DF2": 4.06, "r²SCAN+rVV10": 4.49, "optB88-vdW": 4.0, "RPBE": 4.82, "range": "0.82 eV, 19% of their mean size (0.49 eV without RPBE)", "signs": "agree"}, "in_rev-vdW-DF2": {"bonded": "C to 1 Ni and 2 Si; C to 1 Si", "bonds_to_the_slab_Å": {"C1–Si(s)": [1.84, 2.42], "C1–Ni(s)": [2.02], "C2–Si(s)": [1.91]}, "own_bonds_Å": {"C1–C2": 1.34, "C2–C3": 1.49, "C3–H4": 1.1, "C3–H5": 1.1, "C3–H6": 1.1}, "bader_charge_e": -1.44, "bader_charges_e": {"C1": -0.95, "C2": -0.6, "C3": 0.04, "H4": 0.03, "H5": 0.02, "H6": 0.02}, "work_function_eV": {"clean": 4.74, "with_it": 4.49}, "d_band_centre_of_the_bonded_atoms_when_clean_eV": -2.67, "largest_move_of_a_slab_atom_Å": 0.18, "poses_and_their_eV_above_it_on_the_structures_mesh": [["C to 1 Ni and 2 Si; C to 1 Si", 0.0], ["C to 1 Si", 0.04], ["C to 1 Ni and 2 Si; C to 1 Si", 0.35]], "structure_Å": "C1 0.00 0.00 1.02; C2 -0.91 -0.75 1.65; C3 -1.55 -0.61 2.99; H4 -1.25 -1.44 3.65; H5 -1.26 0.34 3.47; H6 -2.65 -0.64 2.90; Ni(s) 0.50 -0.66 -0.82; Si(s) -1.43 -1.72 0.09; Si(s) 0.45 1.58 0.18"}, "run_times": ["a search for a fragment's poses with the learned potential PET-MAD (114 atoms): 632 s on 16 vCPUs (AMD EPYC).", "relaxations with a learned potential, and not DFT (114 atoms): 24 s on one shared H100.", "rev-vdW-DF2 relaxation of a slab, 6 runs (108 to 114 atoms): 33 to 240 s each on 16 vCPUs (AMD EPYC).", "rev-vdW-DF2 single point on a slab, with a search for lower electronic states, 4 runs (108 to 114 atoms): 26 to 493 s each on 16 vCPUs (AMD EPYC).", "r²SCAN+rVV10 single point on a slab, with a search for lower electronic states, 2 runs (108 to 114 atoms): 154 to 199 s each on 16 vCPUs (AMD EPYC).", "optB88-vdW single point on a slab, with a search for lower electronic states, 2 runs (108 to 114 atoms): 47 to 60 s each on 16 vCPUs (AMD EPYC).", "RPBE single point on a slab, with a search for lower electronic states, 2 runs (108 to 114 atoms): 34 to 47 s each on 16 vCPUs (AMD EPYC).", "rev-vdW-DF2 force constants of an adsorbate by finite differences in the DFT code (114 atoms): 703 s on 16 vCPUs (AMD EPYC)."]}